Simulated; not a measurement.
{"formula": "AtI", "space_group": "Cmcm", "property": "spin–orbit splittings at the band edges", "method": {"name": "r²SCAN with spin–orbit coupling", "program": "dft", "known_error": "In our tests on 11 semiconductors with no atom heavier than tellurium, r²SCAN's split-off energies were typically 5% under the measured ones (in Carrier and Wei, arXiv:cond-mat/0403409), while its gaps are usually too narrow, and its spin splittings have had only one test against measurement (Sakano et al., arXiv:1205.3005)."}, "notes": ["The bands, and so the gap, were made self-consistent with spin–orbit coupling, with no atom moved.", "The crystal has an inversion, which with time reversal keeps every level twofold, so no band's spins are split.", "Coordinates of k are in the reciprocal axes of the conventional cell.", "The remaining notes are on the crystal's structure and ground state.", "Nearly all the compounds of At from which the hull is built are copies of like elements' compounds, so a missing competing phase is likelier than usual.", "Spin–orbit coupling, left out unless a result names it, is strong in At. In our r²SCAN tests it raised four astatides' formation energies by 0.2 eV per At atom, lowered KAtF₄'s by as much, and narrowed the astatides' gaps by up to 0.9 eV.", "The gap of a halide in r²SCAN+rVV10 is typically 25 to 35% too narrow, by our tests.", "With spin–orbit coupling a gap in r²SCAN+rVV10 is usually too narrow, so it needn't be nearer the real one than the gap without."], "caution": "Some of these results are doubtful; see the notes after them.", "values": {"r²SCAN_gap_without_the_coupling_eV": 1.28, "r²SCAN_gap_with_the_coupling_eV": 0.9, "valence_top_at": "near k = (0, 0.38, 0.3)", "conduction_bottom_at": "near k = (1, 0, 0.33)", "valence_spin_splitting_meV": 0, "valence_spin_splitting_coefficient_α_eV_Å": 0, "conduction_spin_splitting_meV": 0, "conduction_spin_splitting_coefficient_α_eV_Å": 0}, "structure": {"cell": {"a": 7.255, "b": 5.055, "c": 9.56}, "sites": [["At", "4a", 0, 0, 0], ["I", "4c", 0, 0.3577, 0.25]], "relaxed_in": "r²SCAN+rVV10", "starting_structure": "a guess, made by putting other elements into another crystal's structure, with its cell estimated from like compounds, by learned potentials and a fit to DFT's volumes"}, "ground_state": {"method": "r²SCAN+rVV10", "program": "dft", "energy_above_hull_meV_per_atom": 0, "magnetic_order": "none"}, "notes_on_the_results": {"notes": ["In so narrow a gap the coupling may have inverted the bands, which this calculation doesn't check.", "Without the coupling, neither edge is a threefold level that lies clear of the other bands, so no split-off energy is given.", "The remaining notes are on the crystal's structure and ground state.", "Rough estimates put some other structures of this formula higher. They rest partly on a stored DFT result in the DFT code's r²SCAN, shifted by a fit to the scale of the DFT code's r²SCAN+rVV10, and partly on a structure that a learned potential relaxed, and DFT didn't."]}, "run_times": {"this_property": ["r²SCAN single point, 2 runs (4 atoms): 3 s (75 k-points) and 6 s (216 k-points) on 4 vCPUs (AMD EPYC).", "r²SCAN single point with band energies, 5 runs (4 atoms, 75 k-points): from 4 s (bands at 9 k-points) to 8 s (bands at 32 k-points) on 4 vCPUs (AMD EPYC), summing to 32 s.", "r²SCAN+SOC single point with band energies (4 atoms, 75 k-points, with a search for the band edges over many further k-points): 71 s on 16 vCPUs (AMD EPYC).", "Together these used 22 vCPU-minutes."]}}